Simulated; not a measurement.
{"formula": "Cs2Pt3US6", "space_group": "Fmmm", "property": "dielectric response", "method": {"name": "r²SCAN+rVV10 finite displacements for the vibrations and the Born charges, by forces and Berry phases, and PBEsol+U (U = 4 eV on uranium) perturbation theory for the electronic permittivity, at 0 K, in its magnetic order", "program": "dft", "known_error": "In our tests on magnetic insulators, nearly all with a U, PBEsol's electronic permittivity on its own structures was typically 17% above the measured one (17 crystals, whose mean errors ran from 5 to 40%), and in CrN, where it stood in as it does here, both permittivities were about 35% above those of one measured film."}, "notes": ["The indices and the reflectance, at normal incidence, hold well below the gap and above the vibrations, and the polarisability is by Clausius and Mossotti's relation. A single permittivity is a mean over directions, and the single index and the reflectance follow from the mean electronic permittivity. The principal indices are listed lowest first, and the birefringence is their spread.", "Tensors have x along a and y in the plane of a and b, and a Born tensor is that of the atom at its site's listed position, with a row for each direction of the field. An element's sites are numbered in the structure's order.", "The listed frequencies are harmonic, at Γ and transverse, with each degenerate set given once. Stability away from Γ wasn't calculated.", "The values leave out spin–orbit coupling.", "The remaining notes are on the crystal's structure and ground state.", "A partly filled 5f shell has several states in r²SCAN, and a calculation can end in one that is up to 0.1 eV per atom above the lowest, with another gap and another ranking of the magnetic orders.", "The ground state's moments on uranium are the spins alone, without the orbital moments that spin–orbit coupling brings. The real moments on uranium, and their order, may be quite different, or they may vanish.", "r²SCAN puts the filled 5f levels of uranium too high and the empty ones too low, so the real gap may be much wider than r²SCAN's.", "r²SCAN+rVV10 can choose the wrong magnetic order, or give one to a crystal that really has none."], "caution": "Some of these results are doubtful; see the notes after them.", "structure": {"cell": {"a": 9.792, "b": 14.949, "c": 17.028}, "sites": [["Cs", "8f", 0.25, 0.25, 0.25], ["Cs", "8h", 0, 0.1965, 0], ["Pt", "8g", 0.3287, 0, 0], ["Pt", "16n", 0.1641, 0, 0.1604], ["U", "8i", 0, 0, 0.3327], ["S", "16m", 0, 0.1058, 0.1996], ["S", "32p", 0.1927, 0.1073, 0.4002]], "relaxed_in": "r²SCAN+rVV10", "starting_structure": "a measured one from the Crystallography Open Database"}, "values": {"static_permittivity": 11.8, "electronic_permittivity": 6.89, "ionic_permittivity": 4.93, "refractive_index": 2.62, "principal_refractive_indices": [2.146, 2.826, 2.841], "birefringence": 0.694, "reflectance_below_the_gap": 0.201, "electronic_polarisability_Å3_per_formula_unit": 49.3, "static_permittivity_tensor": [[13.5, 0, 0], [0, 9.04, 0], [0, 0, 12.9]], "electronic_permittivity_tensor": [[8.07, 0, 0], [0, 4.61, 0], [0, 0, 7.99]], "born_charges_e": [{"site": "Cs1", "mean": 1.51, "tensor": [[1.18, 0, 0], [0, 2.18, 0], [0, 0, 1.18]]}, {"site": "Cs2", "mean": 1.54, "tensor": [[1.49, 0, 0], [0, 1.67, 0], [0, 0, 1.45]]}, {"site": "Pt1", "mean": -0.12, "tensor": [[-0.31, 0, 0], [0, 0.18, 0], [0, 0, -0.23]]}, {"site": "Pt2", "mean": -0.19, "tensor": [[-0.22, 0, -0.17], [0, 0.1, 0], [-0.19, 0, -0.44]]}, {"site": "U", "mean": 5.04, "tensor": [[7.23, 0, 0], [0, 0.99, 0], [0, 0, 6.89]]}, {"site": "S1", "mean": -1.29, "tensor": [[-1.29, 0, 0], [0, -0.88, -0.07], [0, 0.12, -1.7]]}, {"site": "S2", "mean": -1.25, "tensor": [[-1.64, -0.38, -0.18], [0.04, -0.87, 0.07], [-0.25, -0.09, -1.26]]}], "infrared_active_frequencies_cm-1": [33, 48, 56, 67, 68, 73, 86, 86, 94, 95, 98, 111, 113, 133, 219, 236, 256, 261, 261, 297, 301, 303, 322, 323, 334, 337, 340, 342], "permittivity_that_each_adds": [1.08, 0.46, 0.53, 0.01, 0.07, 0.01, 0.17, 0.11, 0.95, 0.07, 0.68, 0.0, 0.01, 0.0, 0.0, 0.0, 0.12, 0.17, 0.35, 0.0, 0.0, 0.05, 0.0, 0.03, 0.01, 0.0, 0.06, 0.0], "other_optical_frequencies_cm-1": [34, 36, 44, 47, 48, 52, 54, 56, 66, 75, 76, 84, 89, 91, 93, 99, 112, 127, 130, 207, 220, 222, 227, 239, 256, 276, 284, 286, 291, 294, 299, 302, 311, 319, 324, 329, 330, 330, 332, 344, 374], "highest_polar_longitudinal_frequency_cm-1": 346}, "ground_state": {"method": "r²SCAN+rVV10", "program": "dft", "energy_above_hull_meV_per_atom": 0, "magnetic_order": "ferromagnetic", "kind_of_order_is_decided_in_this_method": false}, "notes_on_the_results": {"notes": ["Perturbation theory here doesn't take r²SCAN with spin, so the electronic permittivity is PBEsol+U's, on the same structure. HSE06 gave no electronic permittivity. The response to a field didn't converge with the k-points of our usual mesh, and no finer one was run. So PBEsol stood in for HSE06, with a U of 4 eV on uranium. In our tests PBEsol+U's value was 8 to 34% above HSE06's in seven magnets, and 81% in one with a narrow gap, so it doesn't compare well with another crystal's in HSE06.", "Of the 4.93 that the ions add to the mean permittivity, 1.08 comes from the vibration at 33 cm⁻¹ (kinetic energy 91% Cs), 0.95 from that at 94 cm⁻¹ (52% U, 30% Pt and 11% S) and 0.68 from that at 98 cm⁻¹ (47% U, 28% Pt and 18% Cs). The polar vibrations' mean frequency, weighted by what each adds and taken over inverse squares, is 56 cm⁻¹.", "The lowest optical vibration's kinetic energy is 91% Cs, and the highest one's 100% S.", "With so narrow a gap the electronic permittivity can be far off.", "The structure's symmetry forbids piezoelectricity.", "For comparison, the crystal was relaxed again and calculated wholly in PBEsol, with a U of 4 eV on uranium, without dispersion forces. Its volume there is the same. Its gap on the k-mesh is then 1.27 eV. That gives a mean electronic permittivity of 6.83 and a static one of 13.8, with the lowest vibration at 22 cm⁻¹. That relaxation, and any run in PBEsol with phonons or Berry phases, count in this record's times, but not in its values.", "The remaining notes are on the crystal's structure and ground state.", "The magnetic order is undecided, since the lowest states are too close to rank with confidence.", "The gap depends on the order: in r²SCAN+rVV10 and on the same k-points, another state, with opposed spins and no net moment, has a gap that is 0.18 eV wider."]}, "run_times": {"this_property": ["r²SCAN+rVV10 finite-difference Γ-point phonons with their ground state (24 atoms, 72 k-points, spin-polarised): 3.2 h on 16 vCPUs (Intel Xeon).", "r²SCAN+rVV10 single point with Berry-phase polarisation, 26 runs (24 atoms, 5×5×5 k-mesh, spin-polarised): 3.3 to 47 min each on 16 vCPUs, summing to 6.1 h.", "HSE06 single point (24 atoms, 16 k-points, spin-polarised): 7.5 min on 16 vCPUs (AMD EPYC).", "HSE06 DFPT permittivity and Born charges with their ground state (24 atoms, 16 k-points, spin-polarised): 95 min on 32 vCPUs (AMD EPYC).", "PBEsol+U single point, 6 runs (24 atoms, 16 k-points, spin-polarised): from 70 s (light settings) to 3.1 min on 4 vCPUs (Intel Xeon), summing to 11 min.", "PBEsol+U single point, 2 runs (24 atoms, 72 k-points, spin-polarised): 53 to 91 s each on 16 vCPUs (Intel Xeon).", "PBEsol+U search for the lowest filling of the orbitals, 3 runs (24 atoms, 4 k-points, spin-polarised, light settings): 37 s to 4.9 min each on 4 vCPUs (Intel Xeon), summing to 6.3 min.", "PBEsol+U single point with band energies, 6 runs (24 atoms, 72 k-points, spin-polarised): from 38 s (bands at 51 k-points) to 2.1 min (bands at 50 k-points) on 16 vCPUs, summing to 7.1 min.", "PBEsol+U DFPT permittivity and Born charges with their ground state (24 atoms, 16 k-points, spin-polarised): 14 min on 16 vCPUs (Intel Xeon).", "PBEsol+U DFPT permittivity and Born charges with their ground state (24 atoms, 45 k-points, 192-point k-mesh for the field's response in a reduced basis, spin-polarised): 16 min on 32 vCPUs (Intel Xeon).", "PBEsol+U relaxation (24 atoms, 16 k-points, spin-polarised, 8 steps): 89 s on 16 vCPUs (Intel Xeon).", "PBEsol+U DFPT Γ-point phonons, permittivity and Born charges with their ground state (24 atoms, 45 k-points, 192-point k-mesh for the field's response in a reduced basis, spin-polarised): 30 min on 32 vCPUs (Intel Xeon).", "PBEsol+U DFPT Γ-point phonons with their ground state (24 atoms, 189 k-points, spin-polarised): 2.4 h on 32 vCPUs (AMD EPYC).", "Together these used 312 vCPU-hours."]}}